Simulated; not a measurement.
{"formula": "Lu2CI2", "space_group": "P-3m1", "property": "spin–orbit splittings at the band edges", "method": {"name": "r²SCAN with spin–orbit coupling", "program": "dft", "known_error": "In our tests on 11 semiconductors with no atom heavier than tellurium, r²SCAN's split-off energies were typically 5% under the measured ones (in Carrier and Wei, arXiv:cond-mat/0403409), while its gaps are usually too narrow, and its spin splittings have had only one test against measurement (Sakano et al., arXiv:1205.3005)."}, "notes": ["The bands, and so the gap, were made self-consistent with spin–orbit coupling, with no atom moved.", "The crystal has an inversion, which with time reversal keeps every level twofold, so no band's spins are split.", "The remaining notes are on the crystal's structure and ground state.", "With spin–orbit coupling a gap in r²SCAN+rVV10 is usually too narrow, so it needn't be nearer the real one than the gap without."], "caution": "The crystal's structure or ground state is in some doubt; see the notes after the results.", "structure": {"cell": {"a": 3.76, "c": 10.296}, "sites": [["Lu", "2d", "1/3", "2/3", 0.1216], ["C", "1a", 0, 0, 0], ["I", "2d", "1/3", "2/3", 0.673]], "relaxed_in": "r²SCAN+rVV10", "starting_structure": "a calculated one from the Open Quantum Materials Database"}, "values": {"r²SCAN_gap_without_the_coupling_eV": 0.66, "r²SCAN_gap_with_the_coupling_eV": 0.38, "valence_top_at": "Γ", "conduction_bottom_at": "M", "valence_spin_splitting_meV": 0, "valence_spin_splitting_coefficient_α_eV_Å": 0, "conduction_spin_splitting_meV": 0, "conduction_spin_splitting_coefficient_α_eV_Å": 0}, "ground_state": {"method": "r²SCAN+rVV10", "program": "dft", "energy_above_hull_meV_per_atom": 0, "magnetic_order": "none"}, "notes_on_the_results": {"notes": ["Without the coupling, neither edge is a threefold level that lies clear of the other bands, so no split-off energy is given.", "The remaining notes are on the crystal's structure and ground state.", "At its size, the gap in r²SCAN+rVV10 is typically 20 to 40% too narrow, by our tests, and can be under half the real one."]}, "run_times": {"this_property": ["r²SCAN single point, 2 runs (5 atoms): 4 s (72 k-points) and 6 s (400 k-points) on 4 vCPUs (AMD EPYC).", "r²SCAN single point with band energies, 3 runs (5 atoms, 192 k-points): from 6 s (bands at 20 k-points) to 16 s (bands at 111 k-points) on 4 vCPUs, summing to 35 s.", "r²SCAN+SOC single point with band energies (5 atoms, 144 k-points, with a search for the band edges over many further k-points): 8 s on 16 vCPUs (AMD EPYC).", "Together these used 5.1 vCPU-minutes."]}}